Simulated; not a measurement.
{"formula": "ScNpTiO6", "space_group": "P4_2nm", "property": "band gap", "method": {"name": "HSE06, without phonons or spin–orbit coupling", "program": "dft", "known_error": "We have no test on such magnets, and in our tests on four magnetic dioxides of actinides HSE06 missed the measured gap by 0.3 eV on average."}, "notes": ["The least direct gap is taken within one spin.", "HSE06's band edges were sought on its k-mesh, at points where the ground state's bands lie at or near their edges, and where its own levels pointed to a narrower gap. So a place that symmetry doesn't fix is usually taken from those bands, and is only rough.", "Spin–orbit coupling, which is left out, splits a partly filled f shell, and may change this gap markedly.", "Coordinates of k are in the reciprocal axes of the conventional cell.", "The remaining notes are on the crystal's structure and ground state.", "A partly filled 5f shell has several states in r²SCAN, and a calculation can end in one that is up to 0.1 eV per atom above the lowest, with another gap and another ranking of the magnetic orders.", "The ground state's moments on neptunium are the spins alone, without the orbital moments that spin–orbit coupling brings. The real moments on neptunium, and their order, may be quite different, or they may vanish.", "r²SCAN puts the filled 5f levels of neptunium too high and the empty ones too low, so the real gap may be much wider than r²SCAN's, as it was by 1.5 to 2 eV in our tests of three dioxides.", "r²SCAN can choose the wrong magnetic order, or give one to a crystal that really has none."], "values": {"band_gap_eV": 3.03, "gap_type": "indirect", "valence_top_at": "near k = (0.26, 0.26, 0.05)", "conduction_bottom_at": "A", "least_direct_gap_eV": 3.11, "least_direct_gap_at": "A", "band_gap_with_spin_orbit_eV": null}, "structure": {"cell": {"a": 4.844, "c": 9.526}, "sites": [["Sc", "2a", 0, 0, 0], ["Np", "2a", 0, 0, 0.3372], ["Ti", "2a", 0, 0, 0.6758], ["O", "4c", 0.1821, 0.1821, 0.8255], ["O", "4c", 0.1882, 0.1882, 0.5124], ["O", "4c", 0.2026, 0.2026, 0.1692]], "relaxed_in": "r²SCAN", "starting_structure": "a calculated one from the Alexandria database"}, "ground_state": {"method": "r²SCAN", "program": "dft", "energy_above_hull_meV_per_atom": null, "band_gap_eV": 1.01, "band_gap_with_spin_orbit_eV": 0.84, "magnetic_order": "ferromagnetic"}, "notes_on_the_results": {"notes": ["Both edges belong to the majority spin.", "HSE06 with spin–orbit coupling isn't set up here for magnets. The change that the coupling makes in r²SCAN would leave a gap of 2.86 eV, but what it does to this partly filled shell there needn't hold in HSE06.", "The remaining notes are on the crystal's structure and ground state.", "A run with spin–orbit coupling can settle in several states, so it was started both afresh and from the saved density of a run without the coupling. The start from the density gives the values with the coupling, since it ended 32 meV per Np atom below the fresh start, which had a gap of 0.71 eV. These starts can't rule out a still lower state. Each run that read the density was on the DFT code, and its time includes a repeat of the run that saved it."]}, "run_times": {"this_property": ["HSE06 single point with band energies, 2 runs (18 atoms, 75 k-points, bands at 7 k-points, spin-polarised): 10 to 12 min each on 16 vCPUs (Intel Xeon).", "PBEsol+U single point, 2 runs (18 atoms, 18 k-points, spin-polarised): 13 to 22 s each on 4 vCPUs (Intel Xeon).", "PBEsol+U search for the lowest filling of the orbitals (18 atoms, 18 k-points, spin-polarised, light settings): 2.4 min on 4 vCPUs (Intel Xeon).", "Together these used 6.2 vCPU-hours."]}}